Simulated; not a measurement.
{"formula": "La2(CN2)3", "space_group": "C2/m", "property": "band gap", "method": {"name": "HSE06, without phonons or spin–orbit coupling, but for the values that name the coupling", "program": "dft", "known_error": "In our tests on 150 semiconductors to which it gave 1 to 4 eV, HSE06 missed the measured gap by 0.3 eV on average, and was up to about 1 eV too narrow in ionic ones."}, "notes": ["HSE06's band edges were sought on its k-mesh, at points where the ground state's bands lie at or near their edges, and where its own levels pointed to a narrower gap. So a place that symmetry doesn't fix is usually taken from those bands, and is only rough.", "Coordinates of k are in the reciprocal axes of the conventional cell."], "caution": "The crystal's structure or ground state is in some doubt; see the notes after the results.", "values": {"band_gap_eV": 3.8, "gap_type": "indirect", "valence_top_at": "zone-boundary point k = (1, 0, 0)", "conduction_bottom_at": "near k = (1, 0.33, 0)", "least_direct_gap_eV": 3.83, "least_direct_gap_at": "near k = (1, 0.33, 0)", "band_gap_with_spin_orbit_eV": 3.8}, "structure": {"cell": {"a": 15.159, "b": 4.085, "c": 5.368, "beta": 96.68}, "sites": [["La", "4i", 0.1352, 0, 0.5746], ["C", "2a", 0, 0, 0], ["C", "4i", 0.328, 0, 0.9052], ["N", "4i", 0.0103, 0, 0.2297], ["N", "4i", 0.3114, 0, 0.6735], ["N", "4i", 0.3415, 0, 0.1324]], "relaxed_in": "r²SCAN", "starting_structure": "a calculated one, made by putting other elements into a structure from the Materials Project or the Crystallography Open Database and relaxing it with the learned potential PET-OMat"}, "ground_state": {"method": "r²SCAN", "program": "dft", "energy_above_hull_meV_per_atom": 0, "band_gap_eV": 3.05, "magnetic_order": "none"}, "notes_on_the_results": {"notes": ["Spin–orbit coupling doesn't change the gap in r²SCAN on this structure, and so is taken not to change HSE06's.", "The remaining notes are on the crystal's structure and ground state.", "Learned potentials relaxed some other structures of this formula and put them higher, and DFT didn't calculate them, so one may still be lower."]}, "run_times": {"this_property": ["HSE06 single point with band energies (11 atoms, 36 k-points, bands at 4 k-points): 12 s on 16 vCPUs (AMD EPYC).", "r²SCAN+SOC single point with band energies (11 atoms, 64 k-points, with a search for the band edges over many further k-points): 10 s on 16 vCPUs (AMD EPYC).", "Together these used 5.9 vCPU-minutes.", "Of these, the runs added for a study of the band edges with spin–orbit coupling (methods run: r²SCAN+SOC) used 2.7 vCPU-minutes.", "A calculation may also rest on runs that weren't added for it."]}}